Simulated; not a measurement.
{"formula": "HfNb5C6", "space_group": "C2/m", "property": "Bader charges", "method": {"name": "r²SCAN, with Bader's analysis of the density", "program": "our DFT code", "known_error": "In our tests on over 100 crystals, our DFT code's and VASP's mean charges of an element differed by 0.01 e in the median, and by about 0.3 e at most, in perchlorates, where our DFT code's match a calculation with all the electrons."}, "notes": ["A Bader charge is not an oxidation state: in a salt it's usually smaller, and in an alloy it also counts how the atoms share the space.", "Our own script averages the atoms' charges, and gives any maximum of the density on a bond between two like atoms of a non-metal or metalloid to those atoms.", "Electrons between the atoms, as in an electride, count as an atom's unless the density has a maximum there.", "The values leave out spin–orbit coupling."], "structure": {"cell": {"a": 5.517, "b": 9.556, "c": 5.519, "beta": 109.46}, "sites": [["Hf", "2a", 0, 0, 0], ["Nb", "2d", 0, 0.5, 0.5], ["Nb", "4g", 0, 0.3333, 0], ["Nb", "4h", 0, 0.1663, 0.5], ["C", "4i", 0.2522, 0, 0.7504], ["C", "8j", 0.2481, 0.3324, 0.7469]], "relaxed_in": "r²SCAN", "starting_structure": "a calculated one from the Alexandria database"}, "values": {"mean_charges_e": {"Hf": 2.04, "Nb": 1.85, "C": -1.88}, "mean_basin_volumes_Å3": {"Hf": 10.5, "Nb": 10.9, "C": 12.0}}, "ground_state": {"method": "r²SCAN", "program": "our DFT code", "energy_above_hull_meV_per_atom": 3, "magnetic_order": "none"}, "run_times": {"this_property": ["Our DFT code, r²SCAN single point with Bader charges (12 atoms, 9×9×9 k-mesh): 18 s on 16 vCPUs (AMD EPYC)."]}}